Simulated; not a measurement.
{"material": "amorphous SiO₂/largely crystalline HfO₂ with an oxide layer of 75% Pb and 25% Cs", "family": "dipole layers between amorphous silica and largely crystalline hafnia", "design": {"dopant": "Cs", "codopant": "Pb", "share": 75}, "added_cations_1e14_per_cm2": {"Cs": 1.81, "Pb": 5.44}, "method": "Learned potentials made this structure. NEP89 quenched the two films, and PET-MAD relaxed them, and then, with every mass set to 25 u, melted the middle of the stack at 5000 K, held it at 3200 K for 4.5 ps, cooled it to 1400 K in 9 ps and then to 100 K, and relaxed it. r²SCAN at 500 eV (PAW, Γ point, dipole correction) then relaxed it for up to 12 steps, towards 0.12 eV/Å. Atoms tagged 0 stayed where the potentials put them, and those tagged 2 moved as one body. The undoped stacks' and crystalline oxides' values were calculated beforehand in the DFT code, with the same PAW files. A threshold shift is the vacuum step of a blank, which is the same stack with a layer of HfO₂, less this stack's.", "check_against_measurements": "This method missed its check: for six elements, differences between mean shifts were 0.32 V off, where 0.25 was allowed and predicting no change gives 0.44. That supports a large change's direction, and not its size. The other quantities are unchecked. No measured shift was compared for Cs. No measured shift was compared for Pb.", "limits": "There is no silicon channel, gate metal or fixed charge, and the layer was put at the interface by hand. The potentials have no explicit long-range electrostatics. PET-MAD's energies favour large dipoles more than r²SCAN's do, so it probably exaggerates differences between layers. The slab's free faces can set its gap. The melt's height is fixed by an assumed volume for each oxide, which the added thickness mostly repeats.", "note": "This is one small glass. Its step scatters from glass to glass by 0.6 to 1.2 V, depending on the layer, so only the mean of many is a prediction. A state's shares are as the DFT code divides it among the atoms, and another division would give other shares.", "zero_of_the_shifts": "The blank only adds HfO₂ to HfO₂, which should shift nothing, yet its vacuum step lies 0.26 ± 0.05 V from that of the stack with no layer, for an unknown cause. So the zero of these shifts is unsure by about that much, and those from the blank were mostly more negative than the measured ones.", "threshold_shift_of_all_cells_V": {"mean": -1.32, "standard_error": 0.08, "cells": 127, "mean_from_the_stack_with_no_layer": -1.052}, "r2SCAN": {"vacuum_step_hafnia_less_silica_eV": 0.18, "slab_gap_eV": 3.365, "highest_filled_state_shares": {"O": 0.77, "Si": 0.0, "Hf": 0.04, "Cs": 0.0, "Pb": 0.18}, "lowest_empty_state_shares": {"O": 0.42, "Si": 0.04, "Hf": 0.0, "Cs": 0.0, "Pb": 0.53}, "threshold_shift_V": -1.351, "largest_force_left_eV_per_angstrom": 0.105, "dopants": {"Cs": {"effective_coordination_number": 8.15, "oxygen_bond_angstrom": 3.247, "share_of_its_oxygens_on_Si": 0.5, "share_of_its_oxygens_on_Hf": 0.56}, "Pb": {"effective_coordination_number": 3.03, "oxygen_bond_angstrom": 2.303, "share_of_its_oxygens_on_Si": 0.29, "share_of_its_oxygens_on_Hf": 0.71}}, "Si_O_Si_bridges": 45, "oxygens_on_one_Si": 6, "O_O_bonds": 0}, "structure_from_the_learned_potentials": {"cell_angstrom": [10.5, 10.5, 30.0], "elements": "O O O O O Si Si O O O O O O O Si O O Si O O O Si Si Si Si O O Si O O O Si O Si O O O O O O O Si O O O Si O Si O O Si Si O O Si O Si O O Si Si O O O Si O Si O O Si O Si Hf Hf Hf Hf Hf O O O O Hf O O Hf O Hf Hf Hf O O O O Hf O Hf O O O O O O O O O O O O O O O Hf Hf O Hf O Hf O O O Hf O Hf O O O O Hf O Hf O Hf Hf Hf O O O O O O O O O Hf O O Cs O Cs O Pb Pb O Pb Pb O Pb Pb O", "tags": "111011110011111000011110100010110000011011011000010000010010110001100001212121212122212122111222111222212211211212212212111122111111212212212211111111111111111", "positions_angstrom": [[4.782, 8.07, 11.373], [2.596, 8.667, 13.035], [4.17, 2.672, 12.714], [6.349, 4.383, 5.844], [6.999, 8.922, 9.431], [3.18, 8.334, 11.568], [3.14, 5.349, 11.257], [2.533, 6.865, 11.176], [3.03, 7.819, 6.196], [0.044, 4.913, 8.574], [0.078, 0.284, 10.123], [6.946, 2.865, 11.784], [8.114, 9.587, 11.944], [4.779, 5.507, 11.314], [0.963, 8.831, 13.442], [4.617, 9.996, 6.365], [5.6, 1.878, 5.85], [1.66, 4.864, 8.631], [2.139, 3.711, 7.598], [2.46, 4.537, 12.483], [7.238, 7.192, 11.353], [5.448, 2.091, 11.844], [2.614, 9.835, 9.07], [7.954, 4.515, 6.108], [5.695, 6.806, 10.837], [3.749, 8.804, 8.545], [10.024, 2.492, 7.53], [2.183, 3.877, 5.978], [4.81, 2.259, 10.353], [4.959, 3.397, 7.924], [0.469, 10.27, 12.77], [8.56, 3.143, 11.512], [3.728, 3.622, 5.548], [8.817, 10.15, 6.244], [9.662, 0.844, 5.513], [1.021, 2.878, 5.382], [1.15, 9.013, 8.543], [5.77, 0.682, 12.52], [6.046, 6.522, 9.286], [2.187, 6.271, 8.036], [9.019, 4.469, 12.269], [2.542, 2.894, 12.858], [5.723, 0.973, 8.323], [9.419, 8.412, 9.977], [2.656, 9.579, 10.675], [6.803, 7.678, 8.395], [1.872, 5.429, 5.569], [10.202, 9.527, 9.027], [5.679, 7.827, 7.226], [0.969, 8.905, 15.035], [5.149, 3.364, 6.296], [10.038, 2.383, 5.902], [9.385, 9.998, 7.746], [8.171, 4.303, 7.724], [5.798, 0.552, 6.741], [3.136, 0.908, 8.741], [9.48, 3.697, 8.472], [8.848, 3.365, 5.362], [9.395, 1.773, 12.028], [4.233, 8.568, 7.031], [7.94, 8.614, 10.743], [8.992, 3.211, 9.926], [7.244, 10.468, 6.361], [8.555, 5.945, 5.592], [9.135, 7.288, 6.311], [2.453, 4.58, 9.997], [4.536, 1.947, 8.818], [8.223, 7.359, 7.67], [0.26, 7.228, 6.489], [1.817, 6.752, 6.524], [8.934, 8.699, 5.51], [0.299, 0.929, 11.642], [0.932, 1.387, 24.202], [2.438, 3.366, 19.254], [3.527, 3.137, 23.117], [10.003, 8.481, 20.437], [8.775, 6.637, 23.094], [3.796, 3.167, 20.94], [2.41, 4.886, 22.821], [8.835, 3.099, 21.042], [7.655, 4.888, 22.809], [8.568, 5.053, 17.048], [4.898, 3.141, 24.59], [7.34, 10.131, 24.627], [6.192, 1.385, 24.213], [9.366, 8.314, 18.53], [3.528, 6.639, 23.114], [7.494, 2.138, 18.048], [8.773, 10.137, 23.093], [2.084, 3.135, 24.638], [6.61, 8.466, 16.121], [0.749, 2.845, 20.225], [3.746, 8.565, 18.854], [6.192, 4.887, 24.21], [10.142, 3.137, 24.569], [0.936, 4.884, 24.204], [9.781, 6.416, 16.239], [1.695, 3.161, 17.409], [1.395, 8.081, 19.972], [4.937, 1.393, 22.631], [4.937, 8.387, 22.63], [7.341, 6.637, 24.624], [2.083, 6.637, 24.63], [3.663, 10.095, 20.996], [7.656, 8.386, 22.806], [10.184, 1.39, 22.612], [9.177, 1.28, 18.599], [8.245, 3.157, 16.515], [10.185, 8.391, 22.614], [8.875, 4.594, 18.883], [1.297, 9.934, 17.56], [6.194, 8.384, 24.208], [0.215, 8.155, 16.803], [7.34, 3.138, 24.626], [0.936, 8.388, 24.201], [3.962, 6.792, 20.85], [3.525, 10.14, 23.113], [4.896, 10.14, 24.585], [6.088, 10.338, 20.169], [2.082, 10.138, 24.634], [2.311, 9.989, 19.284], [9.265, 6.616, 20.948], [4.842, 1.355, 20.448], [8.845, 10.094, 21.0], [10.143, 6.638, 24.568], [4.896, 6.639, 24.59], [6.748, 0.536, 17.306], [5.12, 8.595, 20.37], [3.275, 1.346, 19.071], [2.621, 6.668, 19.168], [6.379, 7.949, 18.891], [10.029, 4.715, 20.479], [8.773, 3.138, 23.094], [9.87, 1.362, 20.513], [2.409, 1.389, 22.819], [10.184, 4.885, 22.616], [3.698, 4.922, 18.698], [2.411, 8.391, 22.82], [4.935, 4.892, 22.631], [0.758, 10.437, 20.39], [10.14, 10.143, 24.567], [7.656, 1.386, 22.815], [9.174, 9.609, 16.354], [7.596, 9.236, 17.597], [6.758, 5.574, 16.934], [6.09, 2.587, 19.397], [3.903, 0.117, 15.436], [1.335, 5.222, 19.768], [7.769, 6.704, 14.106], [1.796, 7.025, 17.386], [7.705, 0.428, 13.542], [0.006, 0.991, 16.53], [0.055, 7.612, 12.913], [5.207, 7.063, 17.041], [5.503, 4.862, 20.302], [1.572, 1.989, 11.83], [10.345, 6.107, 11.366], [2.117, 4.526, 15.85], [2.103, 2.732, 14.382]]}, "structure_after_r2SCAN": {"cell_angstrom": [10.5, 10.5, 30.0], "elements": "O O O O O Si Si O O O O O O O Si O O Si O O O Si Si Si Si O O Si O O O Si O Si O O O O O O O Si O O O Si O Si O O Si Si O O Si O Si O O Si Si O O O Si O Si O O Si O Si Hf Hf Hf Hf Hf O O O O Hf O O Hf O Hf Hf Hf O O O O Hf O Hf O O O O O O O O O O O O O O O Hf Hf O Hf O Hf O O O Hf O Hf O O O O Hf O Hf O Hf Hf Hf O O O O O O O O O Hf O O Cs O Cs O Pb Pb O Pb Pb O Pb Pb O", "tags": "111011110011111000011110100010110000011011011000010000010010110001100001212121212122212122111222111222212211211212212212111122111111212212212211111111111111111", "positions_angstrom": [[4.792, 8.071, 11.385], [2.588, 8.661, 13.038], [4.15, 2.707, 12.686], [6.349, 4.383, 5.844], [6.994, 8.931, 9.413], [3.185, 8.332, 11.578], [3.145, 5.356, 11.248], [2.546, 6.872, 11.149], [3.03, 7.819, 6.196], [0.044, 4.913, 8.574], [0.077, 0.302, 10.092], [6.931, 2.843, 11.756], [8.081, 9.638, 11.909], [4.784, 5.508, 11.308], [0.952, 8.846, 13.404], [4.617, 9.996, 6.365], [5.6, 1.878, 5.85], [1.66, 4.864, 8.631], [2.139, 3.711, 7.598], [2.435, 4.552, 12.458], [7.252, 7.202, 11.33], [5.419, 2.097, 11.835], [2.61, 9.832, 9.075], [7.954, 4.515, 6.108], [5.703, 6.807, 10.847], [3.749, 8.804, 8.545], [10.024, 2.492, 7.53], [2.183, 3.877, 5.978], [4.786, 2.273, 10.339], [4.959, 3.397, 7.924], [0.482, 10.285, 12.724], [8.543, 3.139, 11.516], [3.728, 3.622, 5.548], [8.817, 10.15, 6.244], [9.662, 0.844, 5.513], [1.021, 2.878, 5.382], [1.15, 9.013, 8.543], [5.724, 0.681, 12.496], [6.049, 6.525, 9.287], [2.187, 6.271, 8.036], [8.976, 4.456, 12.301], [2.514, 2.905, 12.842], [5.723, 0.973, 8.323], [9.414, 8.423, 9.968], [2.666, 9.575, 10.672], [6.803, 7.678, 8.395], [1.872, 5.429, 5.569], [10.202, 9.527, 9.027], [5.679, 7.827, 7.226], [0.851, 8.906, 14.987], [5.149, 3.364, 6.296], [10.038, 2.383, 5.902], [9.385, 9.998, 7.746], [8.171, 4.303, 7.724], [5.798, 0.552, 6.741], [3.13, 0.905, 8.72], [9.48, 3.697, 8.472], [8.848, 3.365, 5.362], [9.392, 1.778, 12.007], [4.233, 8.568, 7.031], [7.937, 8.634, 10.733], [8.995, 3.228, 9.927], [7.244, 10.468, 6.361], [8.555, 5.945, 5.592], [9.135, 7.288, 6.311], [2.474, 4.584, 9.978], [4.526, 1.944, 8.815], [8.223, 7.359, 7.67], [0.26, 7.228, 6.489], [1.817, 6.752, 6.524], [8.934, 8.699, 5.51], [0.297, 0.951, 11.616], [0.769, 1.276, 24.051], [2.24, 3.254, 19.111], [3.363, 3.026, 22.966], [9.851, 8.377, 20.313], [8.612, 6.526, 22.943], [3.631, 3.067, 20.781], [2.247, 4.775, 22.671], [8.655, 2.959, 20.86], [7.492, 4.777, 22.658], [8.533, 4.985, 16.835], [4.734, 3.03, 24.44], [7.176, 10.021, 24.476], [6.028, 1.275, 24.062], [9.225, 8.231, 18.395], [3.364, 6.528, 22.964], [7.515, 2.227, 18.053], [8.61, 10.026, 22.942], [1.92, 3.024, 24.488], [6.237, 8.68, 16.107], [0.618, 2.784, 20.188], [3.61, 8.458, 18.716], [6.029, 4.776, 24.06], [9.978, 3.026, 24.418], [0.773, 4.774, 24.053], [9.882, 6.243, 16.079], [1.388, 3.068, 17.305], [1.233, 7.975, 19.807], [4.773, 1.282, 22.481], [4.774, 8.276, 22.48], [7.177, 6.526, 24.474], [1.919, 6.527, 24.48], [3.53, 9.997, 20.845], [7.493, 8.276, 22.656], [10.021, 1.28, 22.462], [9.183, 1.236, 18.455], [8.093, 3.109, 16.357], [10.021, 8.28, 22.463], [8.629, 4.423, 18.701], [1.112, 9.874, 17.479], [6.03, 8.274, 24.058], [0.099, 8.102, 16.744], [7.177, 3.027, 24.476], [0.772, 8.277, 24.051], [3.787, 6.683, 20.696], [3.362, 10.029, 22.963], [4.733, 10.029, 24.435], [5.923, 10.235, 19.932], [1.918, 10.027, 24.484], [2.176, 9.871, 19.178], [9.094, 6.504, 20.787], [4.697, 1.265, 20.291], [8.694, 9.998, 20.83], [9.98, 6.527, 24.418], [4.733, 6.528, 24.44], [6.767, 0.632, 17.269], [4.979, 8.49, 20.231], [3.116, 1.252, 18.909], [2.457, 6.553, 19.04], [6.257, 7.832, 18.782], [9.822, 4.607, 20.325], [8.61, 3.027, 22.943], [9.791, 1.248, 20.397], [2.245, 1.279, 22.668], [10.021, 4.775, 22.465], [3.489, 4.791, 18.525], [2.248, 8.28, 22.67], [4.771, 4.781, 22.48], [0.652, 10.306, 20.324], [9.977, 10.032, 24.417], [7.492, 1.276, 22.665], [8.958, 9.426, 16.2], [7.411, 9.262, 17.539], [6.876, 5.793, 16.537], [5.959, 2.522, 19.306], [3.901, 0.301, 15.631], [1.102, 5.137, 19.552], [7.818, 7.253, 14.153], [1.728, 6.968, 17.227], [7.65, 0.484, 13.546], [-0.126, 0.933, 16.382], [0.061, 7.643, 12.816], [5.093, 7.001, 16.928], [5.321, 4.756, 20.171], [1.562, 2.018, 11.762], [10.333, 6.029, 11.413], [1.808, 4.598, 15.844], [2.039, 2.721, 14.336]]}, "run_times": ["melt and quench of 2 cells with the learned potential PET-MAD, 64 runs (159 atoms): 3,173 to 6,071 s each on 4 vCPUs (AMD EPYC).", "r²SCAN relaxation, 127 runs (159 atoms): 117 to 1,198 s each on 16 vCPUs (AMD EPYC, Intel Xeon).", "HSE06 single point, 4 runs (159 atoms): 474 to 796 s each on 16 vCPUs (AMD EPYC, Intel Xeon)."]}